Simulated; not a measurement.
{"formula": "ScPtAu2", "space_group": "I-4m2", "property": "relaxed structure and formation energy", "method": {"name": "r²SCAN", "program": "dft", "known_error": "On alloys and other crystals with few anions or none in our tests, it missed measured formation enthalpies by 0.05 eV per atom and volumes by 1.5% on average. Its competing phases and elements may have used any of our builds. Put on one zero, their energies agreed within 0.13 meV per atom in nine of ten, but about one magnetic run in fifty ended in another state."}, "notes": ["A learned potential took the relaxation's first steps, and DFT finished it. No distortion of lower symmetry was looked for, except any that an order of spins or orbitals brings, so the crystal may be unstable against one.", "The values with spin–orbit coupling rest on a further run, with no atom moved. All the others leave it out.", "The hull is built from a list of measured and predicted phases of these elements, in the same method. Most of those were relaxed by a learned potential and then loosely by DFT, which in a few left the potential's cell as it was.", "In our tests the cohesive energies of 22 transition metals missed by 0.4 eV per atom on average, and a compound carries its elements' errors in proportion.", "The states at the Fermi level are averaged over about 0.1 eV.", "A label such as Au1 counts that element's sites, in the structure's order.", "The formation energy is relative to hcp Sc (ferromagnetic in r²SCAN, unlike the real metal; the moments lower that metal by about 40 meV per Sc atom), fcc Pt and fcc Au.", "Our list of phases has no other structure of this formula, so none was compared."], "values": {"formation_energy_eV_per_atom": -0.799, "energy_above_hull_meV_per_atom": 41, "cohesive_energy_eV_per_atom": 4.94, "band_gap_eV": 0.0, "states_at_fermi_level_per_eV_per_atom": 0.29, "unenhanced_sommerfeld_coefficient_mJ_per_K2_per_mol_of_atoms": 0.67, "density_g_per_cm3": 15.46, "volume_Å3_per_atom": 17.02, "magnetic_order": "none", "formation_energy_with_spin_orbit_eV_per_atom": -0.803, "band_gap_with_spin_orbit_eV": 0.0, "states_at_fermi_level_with_spin_orbit_per_eV_per_atom": 0.3, "dimensions_of_bonding": 3, "is_polar": false, "nearest_neighbours_Å": {"Pt–Au": 2.85, "Sc–Au": 2.85}, "neighbours": {"Sc": "8 Au (4 at 2.85 and 4 at 2.91 Å) and 4 Pt at 2.91 Å [cuboctahedron]", "Pt": "8 Au (4 at 2.85 and 4 at 2.91 Å) and 4 Sc at 2.91 Å [cuboctahedron]", "Au1": "4 Sc at 2.85 Å, 4 Pt at 2.91 Å and 4 Au at 2.91 Å [cuboctahedron]", "Au2": "4 Pt at 2.85 Å, 4 Sc at 2.91 Å and 4 Au at 2.91 Å [cuboctahedron]"}, "lowest_mixture_of_other_formulas": [{"formula": "Sc2Pt5Au", "space_group": "Pbam", "share_of_atoms": 0.4, "formation_energy_eV_per_atom": -1.063, "structure_is_by_analogy": true}, {"formula": "ScAu4", "space_group": "I4/m", "share_of_atoms": 0.375, "formation_energy_eV_per_atom": -0.582, "structure_is_from": "the Materials Project"}, {"formula": "ScAu2", "space_group": "I4/mmm", "share_of_atoms": 0.225, "formation_energy_eV_per_atom": -0.874, "structure_is_from": "the Materials Project"}], "energy_above_that_mixture_meV_per_atom": 41}, "structure": {"cell": {"a": 4.035, "c": 8.366}, "sites": [["Sc", "2a", 0, 0, 0], ["Pt", "2c", 0, 0.5, 0.25], ["Au", "2b", 0, 0, 0.5], ["Au", "2d", 0, 0.5, 0.75]], "relaxed_in": "r²SCAN", "before_relaxation": {"source": "a calculated one from the Alexandria database", "space_group": "I-4m2", "cell": {"a": 4.069, "c": 8.44}, "sites": [["Sc", "2a", 0, 0, 0], ["Pt", "2c", 0, 0.5, 0.25], ["Au", "2b", 0, 0, 0.5], ["Au", "2d", 0, 0.5, 0.75]]}}, "notes_on_the_results": {"notes": ["No lower state came from starting with parallel spins."]}, "run_times": {"relaxation_and_ground_state": ["The learned potential PET-MAD, first guess at the structure, which DFT may not use (4 atoms): 13 s on 4 vCPUs (AMD EPYC).", "r²SCAN single point, 4 runs (4 atoms): from 9 s (128 k-points, spin-polarised) to 28 s (432 k-points, spin-polarised, light settings) on 4 vCPUs (Intel Xeon), summing to 65 s.", "r²SCAN relaxation (4 atoms, 600 k-points, 5 steps): 12 s on 4 vCPUs (Intel Xeon).", "r²SCAN relaxation (4 atoms, 3,200 k-points, 5 steps): 12 s on 16 vCPUs (AMD EPYC).", "r²SCAN single point with band energies (4 atoms, 800 k-points, bands at 278 k-points): 31 s on 4 vCPUs (Intel Xeon).", "r²SCAN single point with density of states (4 atoms, 2,025 k-points): 31 s on 4 vCPUs (Intel Xeon).", "r²SCAN+SOC single point with density of states (4 atoms, 2,025 k-points): 15 s on 16 vCPUs (AMD EPYC).", "Together these used 17 vCPU-minutes."]}}